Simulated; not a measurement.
{"formula": "WSe2", "space_group": "P6_3/mmc", "property": "point defect", "of": {"defect": "Se on W's site"}, "method": {"name": "DD-RSH-CAM supercell at one k-point, with the atoms relaxed from where r²SCAN+rVV10 left them after a search in PBEsol, and corrected for its size, with r²SCAN+rVV10's changes of energy in a larger supercell of 114 atoms", "program": "VASP 6.6.1, with our DFT code for the band gap and the permittivities, and pydefect 0.10.1 for the correction", "known_error": "This sort of defect wasn't checked systematically, but donors' levels deeper than 0.1 eV were 0.4 eV from measured ones on average, and anion vacancies' 0.2 eV; those tests had no larger supercell and no relaxation in the hybrid."}, "notes": ["Charges from +2 to −2 were calculated, in a supercell of 54 atoms whose images lie 9.9 Å apart. There, at one mean-value k-point, away from Γ, VASP relaxed 20 defect structures with PBEsol, and then, with r²SCAN+rVV10, the best at each charge that the defect held. A relaxation stops, often at its first step in the second functional, once it is predicted to gain under 4 meV more in the first or 8 meV in the second, and that gain is counted. One that runs out of steps may have up to 50 meV left. The size correction (after Kumagai and Oba) uses a static permittivity of 6.4 to 14.6 by axis.", "Only the nearest neighbours are listed, so longer bonds may be left out.", "The remaining notes are on the crystal's structure and ground state.", "The gap in r²SCAN+rVV10 is typically 20 to 30% too narrow, by our tests."], "caution": "Some of these results are doubtful; see the notes after them.", "values": {"host_band_gap_eV": 1.52, "stable_charges": [0, -1], "transition_levels": [{"charges": "0/-1", "above_valence_band_eV": 0.9, "below_conduction_band_eV": 0.61}], "capture_of_a_carrier": {"charge_before": -1, "captures": "hole", "zero_phonon_line_eV": 0.9, "relaxation_energy_eV": 0.03, "mean_phonon_energy_meV": null, "huang_rhys_factor": null, "classical_barrier_to_nonradiative_capture_eV": null, "emission_peak_if_radiative_eV": 0.87, "emission_width_at_300_K_eV": 0.1}}, "structure": {"cell": {"a": 3.3, "c": 13.149}, "sites": [["W", "2c", "1/3", "2/3", 0.25], ["Se", "4f", "1/3", "2/3", 0.6233]], "relaxed_in": "r²SCAN+rVV10", "starting_structure": "a measured one from the Crystallography Open Database"}, "ground_state": {"method": "r²SCAN+rVV10", "program": "our DFT code", "energy_above_hull_meV_per_atom": 0, "magnetic_order": "none"}, "notes_on_the_results": {"notes": ["VASP then relaxed the perfect cell and five of the defect's structures in DD-RSH-CAM, on the same lattice but without dispersion forces. The perfect cell's atoms moved by up to 0.02 Å, which gained 0.21 eV, and the defect's structures were given the same moves beforehand. The valence-band top is the perfect cell's highest level, moved by r²SCAN's step from its k-point to the true top. The gap of 1.52 eV is DD-RSH-CAM's by our DFT code on r²SCAN's structure, plus the 0.02 eV by which relaxing widened it at the cell's k-point. These values leave out spin–orbit coupling, which narrows the ground state's gap by 0.08 eV. DD-RSH-CAM's share of exact exchange falls from 100% at short range to 8% at long range, which is the inverse of the crystal's electronic permittivity, and is half way between at 0.4 Å. Where a band edge is made of d levels whose shell isn't full, DD-RSH-CAM's gap can be far too wide: by 1 to 3 eV in the monoxides from MnO to NiO (Liu et al., 2020, J. Phys.: Condens. Matter 32, 015502). In our tests it is 0.7 eV too wide in TiO₂, whose shell is empty, and in LiCoO₂, whose cobalt has no moment, it is 6.5 eV where HSE06 gives 4.2.", "With r²SCAN+rVV10, VASP also relaxed the states that are stable or nearly so in a larger supercell, of 114 atoms whose images lie 14.4 Å apart, and corrected them likewise. That changed their energies by +0.07 eV at +1, −0.01 eV at 0, −0.01 eV at −1 and +0.02 eV at −2. DD-RSH-CAM wasn't run in that cell, and its energies at those charges are given the same changes.", "As the Fermi level rises through the gap, the defect's charge goes from 0 to −1. (0/−1) lies 0.90 eV above the valence-band top and 0.61 eV below the conduction-band bottom. No positive state was found to be stable in the gap (though the crossing (+1/0) lies only 0.03 eV inside the valence band).", "Counting from the valence-band top, the study from r²SCAN+rVV10's energies, in HSE06's gap of 1.5 eV, has (0/−1) at 0.85 eV; (−1/−2) at 1.46 eV. That puts (0/−1) 0.66 eV and (−1/−2) 0.04 eV below HSE06's conduction-band bottom.", "At a charge of 0, it has 4 Se at 2.50 Å and 2 W at 2.75 Å, where W had 6 Se at 2.51 Å, and lies 0.7 Å off the site. At a charge of −1, with one unpaired electron and 73% of the atoms' spin on two W, it has 4 Se at 2.50 Å and 2 W at 2.75 Å, where W had 6 Se at 2.51 Å, and lies 0.7 Å off the site.", "The defect's own relaxation in DD-RSH-CAM gained 0.01 eV at +2, 0.01 eV at +1, 0.01 eV at 0, 0.01 eV at −1 and 0.01 eV at −2.", "At a charge of −1 the defect can capture a hole from the valence-band top, which frees 0.90 eV. The atoms then move, by 0.9 amu^½ Å in mass-weighted distance, and give 0.03 eV to phonons, so the emission peaks at 0.87 eV. They relax too little within the cell for the phonons' energy to be told from noise, but by a classical estimate the band is 0.10 eV wide at half its height at 300 K. As it came, that energy is 25 meV, for a Huang–Rhys factor of 1.4, which is only for information. The two states' parabolas cross 5.5 eV up, which is the classical barrier to capture without light. Any error in DD-RSH-CAM's gap passes into these energies. With so little relaxation the barrier can't be told from noise either. This hybrid's light wasn't checked against measurement."]}, "run_times": {"this_property": ["Our DFT code, r²SCAN DFPT permittivity and Born charges with their ground state (6 atoms, 128 k-points, 128-point k-mesh for the density and further k-points of its own for the field's response): 41 s on 4 vCPUs (Intel Xeon).", "Our DFT code, RPA@r²SCAN dielectric matrix at one q-point with its ground state (6 atoms, 9 k-points, 1,113 empty bands, 150 eV screening cutoff): 21 s on 16 vCPUs (Intel Xeon).", "Our DFT code, DD-RSH-CAM single point (6 atoms, 128 k-points): 33 s on 16 vCPUs (Intel Xeon).", "Our DFT code, DD-RSH-CAM's screened stand-in single point with band energies (6 atoms, 128 k-points, bands at 3 k-points): 23 s on 16 vCPUs (AMD EPYC).", "Our DFT code, r²SCAN single point, 2 runs (6 atoms): 4 s (363 k-points) and 6 s (98 k-points) on 4 vCPUs.", "Our DFT code, r²SCAN single point with band energies, 3 runs (6 atoms): from 4 s (98 k-points, bands at 27 k-points) to 15 s (243 k-points, bands at 4 k-points) on 4 vCPUs, summing to 28 s.", "Our DFT code, HSE06 single point with band energies (6 atoms, 128 k-points, bands at 3 k-points): 21 s on 16 vCPUs (AMD EPYC).", "Our DFT code, r²SCAN DFPT Γ-point phonons, permittivity and Born charges with their ground state (6 atoms, 128 k-points, 128-point k-mesh for the density and further k-points of its own for the field's response): 44 s on 4 vCPUs (AMD EPYC 9R45).", "pydefect, finite-size charge corrections, 25 runs: 2 to 3 s each on 4 vCPUs, summing to 58 s.", "Its runs, timed or not, include those on the perfect crystal, and the semilocal search for the defect's structures."]}}